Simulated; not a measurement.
{"formula": "Mg6Cu2In", "space_group": "Immm", "property": "relaxed structure and formation energy", "method": {"name": "r²SCAN", "program": "dft", "known_error": "On alloys and other crystals with few anions or none in our tests, it missed measured formation enthalpies by 0.05 eV per atom and volumes by 1.5% on average. Its competing phases and elements may have used any of our builds. Put on one zero, their energies agreed within 0.13 meV per atom in nine of ten, but about one magnetic run in fifty ended in another state."}, "notes": ["A learned potential took the relaxation's first steps, and DFT finished it. No distortion of lower symmetry was looked for, except any that an order of spins or orbitals brings, so the crystal may be unstable against one.", "The hull is built from a list of measured and predicted phases of these elements, in the same method. Most of those were relaxed by a learned potential and then loosely by DFT, which in a few left the potential's cell as it was.", "In our tests the cohesive energies of 22 transition metals missed by 0.4 eV per atom on average, and a compound carries its elements' errors in proportion.", "The states at the Fermi level are averaged over about 0.1 eV.", "A label such as Mg1 counts that element's sites, in the structure's order.", "The formation energy is relative to hcp Mg, fcc Cu and tetragonal In.", "Our list of phases has no other structure of this formula, so none was compared."], "values": {"formation_energy_eV_per_atom": -0.084, "energy_above_hull_meV_per_atom": 22, "cohesive_energy_eV_per_atom": 2.36, "band_gap_eV": 0.0, "states_at_fermi_level_per_eV_per_atom": 0.31, "unenhanced_sommerfeld_coefficient_mJ_per_K2_per_mol_of_atoms": 0.72, "density_g_per_cm3": 3.63, "volume_Å3_per_atom": 19.72, "magnetic_order": "none", "dimensions_of_bonding": 3, "is_polar": false, "nearest_neighbours_Å": {"Cu–Cu": 2.41, "Mg–Cu": 2.63, "Cu–In": 2.81, "Mg–In": 2.95}, "neighbours": {"Mg1": "3 Cu (1 at 2.63 and 2 at 2.73 Å), 7 Mg at 3.08 to 3.30 Å and 1 In at 3.16 Å", "Mg2": "2 Cu at 2.66 and 2.75 Å, 2 In at 2.95 and 2.98 Å and 9 Mg at 3.08 to 3.51 Å", "Mg3": "3 Cu (2 at 2.71 and 1 at 2.83 Å), 2 In at 2.98 and 3.19 Å and 9 Mg at 3.12 to 3.57 Å", "Cu1": "8 Mg (2 at 2.66, 4 at 2.73 and 2 at 2.83 Å), 1 Cu at 2.69 Å and 1 In at 2.81 Å", "Cu2": "1 Cu at 2.41 Å and 8 Mg (2 at 2.63, 4 at 2.71 and 2 at 2.75 Å)", "In1": "2 Cu at 2.81 Å and 8 Mg (4 at 2.95 and 4 at 2.98 Å)", "In2": "12 Mg (4 at 2.98, 4 at 3.16 and 4 at 3.19 Å) [icosahedron]"}, "lowest_mixture_of_other_formulas": [{"formula": "Mg2Cu", "space_group": "Fddd", "share_of_atoms": 0.667, "formation_energy_eV_per_atom": -0.095, "structure_is_from": "the Materials Project"}, {"formula": "Mg2In", "space_group": "P-62m", "share_of_atoms": 0.333, "formation_energy_eV_per_atom": -0.13, "structure_is_from": "the Materials Project"}], "energy_above_that_mixture_meV_per_atom": 22}, "structure": {"cell": {"a": 8.296, "b": 8.805, "c": 9.72}, "sites": [["Mg", "8l", 0, 0.1936, 0.1697], ["Mg", "8m", 0.2953, 0, 0.2484], ["Mg", "8n", 0.312, 0.2891, 0], ["Cu", "4e", 0.1619, 0, 0], ["Cu", "4i", 0, 0, 0.3761], ["In", "2b", 0, 0.5, 0.5], ["In", "2d", 0.5, 0, 0.5]], "relaxed_in": "r²SCAN", "before_relaxation": {"source": "a calculated one from the Alexandria database", "space_group": "Immm", "cell": {"a": 8.35, "b": 8.835, "c": 9.849}, "sites": [["Mg", "8l", 0, 0.1943, 0.1704], ["Mg", "8m", 0.2944, 0, 0.2491], ["Mg", "8n", 0.3116, 0.2901, 0], ["Cu", "4e", 0.1622, 0, 0], ["Cu", "4i", 0, 0, 0.3755], ["In", "2b", 0, 0.5, 0.5], ["In", "2d", 0.5, 0, 0.5]]}}, "notes_on_the_results": {"notes": ["The relaxed crystal is itself among the listed phases, one from Alexandria.", "No moments survive from a start with parallel spins."]}, "run_times": {"relaxation_and_ground_state": ["The learned potential PET-MAD, first guess at the structure, which DFT may not use (18 atoms): 15 s on 4 vCPUs (AMD EPYC).", "r²SCAN single point, 2 runs (18 atoms): 16 s (96 k-points, light settings) and 20 s (3×3×3 k-mesh, spin-polarised) on 4 vCPUs (AMD EPYC).", "r²SCAN single point, 2 runs (18 atoms): 13 s (256 k-points) and 14 s (96 k-points, spin-polarised, light settings) on 16 vCPUs (AMD EPYC).", "r²SCAN relaxation, 2 runs (18 atoms, 6 steps): 14 s (108 k-points) and 23 s (256 k-points) on 16 vCPUs (AMD EPYC).", "r²SCAN single point with band energies (18 atoms, 5×5×5 k-mesh, bands at 153 k-points): 23 s on 16 vCPUs (AMD EPYC).", "Together these used 27 vCPU-minutes."]}}